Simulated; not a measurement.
{"formula": "CsLaZnTe3", "space_group": "Cmcm", "property": "dielectric response", "method": {"name": "r²SCAN perturbation theory for the field, and r²SCAN+rVV10 finite displacements for the vibrations, at 0 K", "program": "dft", "known_error": "In our tests against measurements, in r²SCAN, electronic permittivities of main-group and closed-shell compounds were typically 4% too high (65 crystals), and static ones under 20 were 4% off (85, mostly measured at room temperature)."}, "notes": ["The indices and the reflectance, at normal incidence, hold well below the gap and above the vibrations, and the polarisability is by Clausius and Mossotti's relation. A single permittivity is a mean over directions, and the single index and the reflectance follow from the mean electronic permittivity. The principal indices are listed lowest first, and the birefringence is their spread.", "Tensors have x along a and y in the plane of a and b, and a Born tensor is that of the atom at its site's listed position, with a row for each direction of the field. An element's sites are numbered in the structure's order.", "The listed frequencies are harmonic, at Γ and transverse, with each degenerate set given once. Stability away from Γ wasn't calculated.", "The values leave out spin–orbit coupling.", "The remaining notes are on the crystal's structure and ground state.", "The gap in r²SCAN+rVV10 is typically 20 to 30% too narrow, by our tests.", "With spin–orbit coupling a gap in r²SCAN+rVV10 is usually too narrow, so it needn't be nearer the real one than the gap without."], "structure": {"cell": {"a": 4.548, "b": 16.606, "c": 12.138}, "sites": [["Cs", "4c", 0, 0.2582, 0.25], ["La", "4a", 0, 0, 0], ["Zn", "4c", 0, 0.5414, 0.25], ["Te", "4c", 0, 0.9426, 0.25], ["Te", "8f", 0, 0.3723, 0.5671]], "relaxed_in": "r²SCAN+rVV10", "starting_structure": "a measured one from the Crystallography Open Database"}, "values": {"static_permittivity": 11.1, "electronic_permittivity": 5.84, "ionic_permittivity": 5.22, "refractive_index": 2.42, "principal_refractive_indices": [2.159, 2.532, 2.539], "birefringence": 0.381, "reflectance_below_the_gap": 0.172, "electronic_polarisability_Å3_per_formula_unit": 33.8, "static_permittivity_tensor": [[13.1, 0, 0], [0, 6.86, 0], [0, 0, 13.2]], "electronic_permittivity_tensor": [[6.41, 0, 0], [0, 4.66, 0], [0, 0, 6.45]], "born_charges_e": [{"site": "Cs", "mean": 1.4, "tensor": [[1.12, 0, 0], [0, 1.84, 0], [0, 0, 1.24]]}, {"site": "La", "mean": 3.6, "tensor": [[4.36, 0, 0], [0, 1.68, 0.56], [0, 0.75, 4.75]]}, {"site": "Zn", "mean": 1.59, "tensor": [[2.1, 0, 0], [0, 0.77, 0], [0, 0, 1.9]]}, {"site": "Te1", "mean": -2.3, "tensor": [[-2.39, 0, 0], [0, -1.14, 0], [0, 0, -3.38]]}, {"site": "Te2", "mean": -2.14, "tensor": [[-2.6, 0, 0], [0, -1.58, 0.08], [0, 0.24, -2.25]]}], "infrared_active_frequencies_cm-1": [22, 57, 58, 59, 61, 68, 70, 99, 100, 112, 118, 128, 145, 151, 176, 185], "permittivity_that_each_adds": [0.19, 0.3, 0.01, 0.06, 0.02, 0.42, 0.47, 0.0, 0.63, 1.58, 0.02, 0.7, 0.54, 0.1, 0.09, 0.08], "other_optical_frequencies_cm-1": [40, 41, 41, 42, 58, 61, 66, 91, 95, 99, 104, 111, 111, 114, 136, 155, 185], "highest_polar_longitudinal_frequency_cm-1": 194}, "ground_state": {"method": "r²SCAN+rVV10", "program": "dft", "energy_above_hull_meV_per_atom": 0, "magnetic_order": "none"}, "notes_on_the_results": {"notes": ["Of the 5.22 that the ions add to the mean permittivity, 1.58 comes from the vibration at 112 cm⁻¹ (kinetic energy 54% La and 44% Te), 0.70 from that at 128 cm⁻¹ (53% La, 34% Te and 13% Zn) and 0.63 from that at 100 cm⁻¹ (52% Zn and 47% Te). The lowest vibration that adds 0.1 or more is at 22 cm⁻¹ (43% Te, 28% La and 28% Cs), and adds 0.19. The polar vibrations' mean frequency, weighted by what each adds and taken over inverse squares, is 74 cm⁻¹.", "The lowest optical vibration's kinetic energy is 43% Te, 28% La and 28% Cs, and the highest one's 73% Zn and 27% Te.", "The structure's symmetry forbids piezoelectricity."]}, "run_times": {"this_property": ["r²SCAN+rVV10 finite-difference Γ-point phonons with their ground state (12 atoms, 48 k-points): 7.2 min on 4 vCPUs (Intel Xeon Platinum 8488C).", "r²SCAN DFPT permittivity and Born charges with their ground state (12 atoms, 48 k-points, 216-point k-mesh for the density and further k-points of its own for the field's response): 9.3 min on 4 vCPUs (Intel Xeon Platinum 8375C).", "Together these used 66 vCPU-minutes."]}}